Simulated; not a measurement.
{"formula": "LiMgGa4", "space_group": "P-6m2", "property": "electric field gradients and quadrupole couplings", "method": {"name": "r²SCAN", "program": "dft", "known_error": "In our tests on 74 crystals, 83 quadrupole couplings of various elements lay typically 10% from the measured ones, and within 25% four times in five, though small ones can be far off."}, "notes": ["The gradients are for atoms at rest. Vzz is the tensor's principal value of largest size. A coupling is the size of eQVzz/h, for the isotope's tabulated quadrupole moment Q (Stone, IAEA, INDC(NDS)-0833, 2021). A site's number counts its element's sites in the structure's order."], "caution": "Some of these results are doubtful; see the notes after them.", "values": {"sites": {"Li": {"Vzz_1e21_V_per_m2": 0.03}, "Mg": {"Vzz_1e21_V_per_m2": 0.39, "asymmetry": 0.0, "isotope": "25Mg", "quadrupole_coupling_size_MHz": 1.87, "highest_NQR_line_MHz": 0.561}, "Ga1": {"Vzz_1e21_V_per_m2": 1.03, "asymmetry": 0.0, "Vzz_axis": "along c (towards a neighbouring Ga)", "isotope": "69Ga", "quadrupole_coupling_size_MHz": 4.25, "highest_NQR_line_MHz": 2.13}, "Ga2": {"Vzz_1e21_V_per_m2": 3.49, "asymmetry": 0.0, "Vzz_axis": "along c (towards a neighbouring Ga)", "isotope": "69Ga", "quadrupole_coupling_size_MHz": 14.4, "highest_NQR_line_MHz": 7.2}}}, "structure": {"cell": {"a": 4.226, "c": 6.885}, "sites": [["Li", "1a", 0, 0, 0], ["Mg", "1b", 0, 0, 0.5], ["Ga", "2h", "1/3", "2/3", 0.1897], ["Ga", "2i", "2/3", "1/3", 0.2981]], "relaxed_in": "r²SCAN", "starting_structure": "a calculated one from the Alexandria database"}, "ground_state": {"method": "r²SCAN", "program": "dft", "energy_above_hull_meV_per_atom": 0, "magnetic_order": "none"}, "notes_on_the_results": {"notes": ["At Ga1, a coarser mesh of k-points changes the gradient by 14%.", "By Löwdin's projections, Ga1's p orbital along the axis of Vzz holds 0.78 electrons, and the two across it 0.81 each on average; Ga2's p orbital along the axis of Vzz holds 0.78 electrons, and the two across it 0.89 each on average. These counts move charge from anions to cations, so they compare only between sites with like neighbours, and to about 0.03 electron. In our tests an imbalance of under 0.2 electron followed the gradient poorly.", "At Li and Mg, a coarser mesh of k-points may change the gradient by up to a quarter, or by 0.04 × 10²¹ V/m² where it is small.", "At Li the asymmetry comes out as 0.00, and 7Li's coupling and highest NQR line as 0.029 and 0.014 MHz. Only Vzz is given as a value, and it shows only that the gradient is near zero, since in a metal so small a one may be mostly the k-mesh's noise."]}, "run_times": {"this_property": ["r²SCAN single point with electric field gradients, 2 runs (6 atoms): 46 s (2,250 k-points) and 69 s (4,332 k-points) on 4 vCPUs (Intel Xeon).", "r²SCAN single point (6 atoms, 1,008 k-points): 16 s on 4 vCPUs (Intel Xeon).", "Together these used 8.7 vCPU-minutes."]}}